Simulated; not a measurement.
{"formula": "Bi2O3", "space_group": "P31c", "property": "relaxed structure and formation energy", "method": {"name": "r²SCAN", "program": "dft", "known_error": "On oxides and halides in our tests, it missed measured formation enthalpies by 0.07 eV per atom and volumes by 1% on average. Its competing phases and elements may have used one too. Put on one zero, their energies agreed within 0.13 meV per atom in nine of ten, but about one magnetic run in fifty ended in another state."}, "notes": ["A learned potential took the relaxation's first steps, and DFT finished it. No distortion of lower symmetry was looked for, except any that an order of spins or orbitals brings, so the crystal may be unstable against one.", "The values with spin–orbit coupling rest on a further run, with no atom moved. All the others leave it out. In our tests on four compounds of Pb, formation energies lay 0.12 eV per atom below measured enthalpies on average without the coupling, and 0.03 below with it.", "The hull is built from a list of measured and predicted phases of these elements, in the same method. Most of those were relaxed by a learned potential and then loosely by DFT, which in a few left the potential's cell as it was.", "Without spin–orbit coupling, which lowers free atoms of Tl, Pb, Bi and Po, the cohesive energy is too high.", "A label such as Bi1 counts that element's sites, in the structure's order.", "The formation energy is relative to rhombohedral Bi and O₂ molecules.", "With spin–orbit coupling a gap in r²SCAN is usually too narrow, so it needn't be nearer the real one than the gap without."], "caution": "Some of these results are doubtful; see the notes after them.", "structure": {"cell": {"a": 7.803, "c": 6.087}, "sites": [["Bi", "2b", "1/3", "2/3", 0], ["Bi", "6c", 0.1435, 0.3413, 0.4979], ["O", "6c", 0.0807, 0.4922, 0.8005], ["O", "6c", 0.116, 0.867, 0.1173]], "relaxed_in": "r²SCAN", "before_relaxation": {"source": "a calculated one from the Materials Project", "space_group": "P31c", "cell": {"a": 7.761, "c": 6.048}, "sites": [["Bi", "2b", "1/3", "2/3", 0], ["Bi", "6c", 0.1475, 0.3449, 0.4933], ["O", "6c", 0.0773, 0.4959, 0.7954], ["O", "6c", 0.1173, 0.8656, 0.1136]]}}, "values": {"formation_energy_eV_per_atom": -1.249, "energy_above_hull_meV_per_atom": 35, "cohesive_energy_eV_per_atom": 3.87, "band_gap_eV": 2.11, "gap_is_direct": true, "least_direct_gap_eV": 2.11, "density_g_per_cm3": 9.64, "volume_Å3_per_atom": 16.05, "magnetic_order": "none", "formation_energy_with_spin_orbit_eV_per_atom": -1.076, "band_gap_with_spin_orbit_eV": 1.99, "least_direct_gap_with_spin_orbit_eV": 1.99, "dimensions_of_bonding": 3, "is_polar": true, "nearest_neighbours_Å": {"Bi–O": 2.12}, "neighbours": {"Bi1": "6 O (3 at 2.13 and 3 at 2.91 Å) [BiO₃ trigonal pyramid; 3 more O at 3.36 Å]", "Bi2": "5 O at 2.12 to 2.41 Å", "O1": "3 Bi (1 at 2.13, 1 at 2.37 and 1 at 2.40 Å)", "O2": "4 Bi (3 at 2.12 to 2.41 and 1 at 2.91 Å)"}, "shortest_distances_of_other_pairs_Å": {"Bi–Bi": 3.61}, "lowest_mixture_of_other_formulas": [{"formula": "Bi25O38", "space_group": "P1", "share_of_atoms": 0.995, "formation_energy_eV_per_atom": -1.247, "structure_is_from": "the Materials Project"}, {"formula": "Bi", "share_of_atoms": 0.005}], "energy_above_that_mixture_meV_per_atom": -8}, "measured": ["Measured on Bi2O3 (tetragonal): band gap 2.78 eV.", "Measured on Bi2O3 (β, tetragonal, P-421c): band gap 2.58 eV.", "Measured on Bi2O3 (phase not stated): band gap 2.8 eV (n-type).", "Measured on Bi2O3 (phase not stated): band gap 2.8 eV (300 K, direct).", "Measured on Bi2O3 (P21/c): cohesive energy 1735.6 kJ/mol (298.15 K, enthalpy of atomisation at 298 K).", "Measured on Bi2O3 (P21/c): cohesive energy 3.61 eV per atom (heats of formation).", "Measured on Bi2O3 (monoclinic, P21/c): density 9.04 g/cm³.", "Measured on Bi2O3 (α (bismite), P21/c): density 9.371 g/cm³ (298 K, X-ray density).", "Measured on Bi2O3 (monoclinic, P21/c): formation enthalpy -574 kJ/mol (298 K).", "Measured on Bi2O3 (P21/c): formation enthalpy -573.9 kJ/mol, or -1.19 eV/atom.", "Measured on Bi2O3 (P21/c): formation enthalpy -577 kJ/mol (298 K).", "Measured on Bi2O3 (P-421c): volume 16.91 Å³/atom (diffraction).", "Measured on Bi2O3 (P-421c): volume 16.88 Å³/atom (diffraction)."], "notes_on_the_results": {"notes": ["Through its 6 O, Bi1 shares edges with 3 Bi, and corners with 9 Bi (Bi–O–Bi 89 to 114°). Through its 5 O, Bi2 shares edges with 3 Bi, and corners with 7 Bi (Bi–O–Bi 89 to 132°).", "The crystal lies 35 meV per atom above another structure of this formula, a measured one (COD 1526458) in space group P2_1/c. That structure has a formation energy of −1.284 eV per atom and 16.7 Å³ per atom, and is listed with 20 atoms in its primitive cell. On its own mesh of k-points, that structure's gap is 2.8 eV in r²SCAN.", "No moments survive from a start with parallel spins.", "The band gap is direct, at Γ.", "Without spin–orbit coupling, a wide gap in r²SCAN of an oxide of Bi is typically within about 10% of the measured edge of absorption."]}, "run_times": {"relaxation_and_ground_state": ["r²SCAN single point, 3 runs (20 atoms): from 6 s (24 k-points) to 26 s (36 k-points, spin-polarised) on 4 vCPUs (AMD EPYC), summing to 48 s.", "r²SCAN relaxation (20 atoms, 36 k-points, 7 steps): 17 s on 4 vCPUs (AMD EPYC).", "r²SCAN single point with band energies (20 atoms, 36 k-points, bands at 44 k-points): 10 s on 16 vCPUs (AMD EPYC).", "r²SCAN single point with band energies (20 atoms, 36 k-points, bands at 3 k-points): 18 s on 4 vCPUs (Intel Xeon).", "r²SCAN+SOC single point with band energies, 2 runs (20 atoms, 24 k-points): 21 s (with a search for the band edges over many further k-points) and 27 s (bands at 9 k-points) on 16 vCPUs (AMD EPYC).", "Together these used 21 vCPU-minutes."]}}